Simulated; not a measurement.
{"formula": "Ti3Pd5", "space_group": "P4/mmm", "property": "vacancy", "of": {"defect": "Ti vacancy", "site": ["Ti", "2h", 0.5, 0.5, 0.3629], "ends_as": "Pd on Ti's site beside a vacancy of Pd", "charge": 0}, "method": {"name": "r²SCAN supercell, relaxed in a fixed cell", "program": "dft", "known_error": "In 25 pure metals the vacancy's energy was 0.3 eV from the measured one on average and up to 1.1 eV off; no alloy or metallic compound was checked, and of magnetic compounds only two oxides, whose O vacancies were 0.3 and 0.9 eV too high."}, "notes": ["Those differ slightly, which adds to the error of any difference between the runs, and can by itself fail a check.", "It is in a supercell of 64 atoms that repeats every 9.3 Å.", "In the compound the chemical potential of Ti is at most its element's, and wherever it is lower, the vacancy costs less by as much.", "An element's sites are numbered in the order in which the structure lists them."], "structure": {"cell": {"a": 3.279, "c": 11.428}, "sites": [["Ti", "1a", 0, 0, 0], ["Ti", "2h", 0.5, 0.5, 0.3629], ["Pd", "1b", 0, 0, 0.5], ["Pd", "2g", 0, 0, 0.2576], ["Pd", "2h", 0.5, 0.5, 0.1196]], "relaxed_in": "r²SCAN", "starting_structure": "a calculated one from the Materials Project"}, "values": {"formation_energy_with_its_atom_put_in_its_element_eV": 1.75, "the_same_with_no_atom_moved_eV": 2.7, "element_as": "ω-Ti (space group P6/mmm, lower in r²SCAN than its usual form)", "change_of_net_moment_muB": 0.0}, "ground_state": {"method": "r²SCAN", "program": "dft", "energy_above_hull_meV_per_atom": 0, "magnetic_order": "none"}, "notes_on_the_results": {"notes": ["Of the sites that DFT relaxed, the cheapest is Ti2.", "Relaxing moves the nearest atoms: 9 Pd by between 2.44 Å inwards and 0.26 Å outwards. That counts only the distance from the site, and the whole move is up to 3.12 Å. One Pd atom moves into the empty site and leaves its own, so the defect is an antisite beside a vacancy of Pd. The distances that shorten by 0.4 Å or more, to under 3.6 Å, are 1 Pd–Ti from 5.91 to 2.44 Å, 4 Pd–Pd from 4.93 to 2.90 Å and 4 Pd–Ti from 4.30 to 3.21 Å.", "A learned potential (PET-OMat) gave DFT its first guess. It finds the crystal itself ready to distort, which may be its own error, so it didn't look for other minima, and one may be lower. The potential also relaxed nearby atoms of other elements into the empty site. Only its lowest result was a further starting structure for DFT, with one Pd moved in from 2.8 Å away. That led to the lowest form. A form with the site still empty could persist behind a barrier, which wasn't calculated. Such a starting structure might lower another site too. Such a search can miss a still lower form. Also relaxed: Ti2 from its first guess, 0.66 eV higher (its largest move is Pd's 0.23 Å). A further site was relaxed only with that potential, which can't rule out Ti1."]}, "run_times": {"this_property": ["The learned potential PET-OMat, relaxations of a supercell with a vacancy (63 atoms, 2 defect positions): 28 s on 16 vCPUs (Intel Xeon).", "r²SCAN relaxation in a fixed cell (63 atoms, 3×3×3 k-mesh, 4 steps): 7.2 min on 16 vCPUs (Intel Xeon).", "r²SCAN single point, 4 runs (63 atoms): from 2.6 min (3×3×3 k-mesh) to 6.2 min (3×3×3 k-mesh, spin-polarised) on 16 vCPUs (AMD EPYC), summing to 18 min.", "r²SCAN single point, 2 runs (8 atoms): 5 s (216 k-points) and 18 s (1,200 k-points) on 4 vCPUs (AMD EPYC).", "r²SCAN relaxation in a fixed cell, 2 runs (3×3×3 k-mesh, 5 steps): 4.5 min (64 atoms) and 5.8 min (63 atoms) on 4 vCPUs (Intel Xeon).", "r²SCAN single point, 3 runs (63 atoms): from 15 min to 18 min (both of those: 3×3×3 k-mesh, spin-polarised) on 4 vCPUs (Intel Xeon), summing to 50 min.", "Together these used 11 vCPU-hours.", "Its runs, timed or not, include those on the perfect crystal, but not any shared ones behind its element's energy.", "Besides those, the learned potential PET-OMat, relaxations with an atom of another element moved into the empty site: 5 min on 16 vCPUs (AMD EPYC), for 64 vacancies at once."]}}